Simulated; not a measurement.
{"formula": "Ba2CoSbO6", "space_group": "I4/mmm", "property": "lattice thermal conductivity", "of": {"temperature_K": 300}, "method": {"name": "the phonons' Boltzmann equation with three-phonon, four-phonon and isotope scattering but none by spins, and wave-like tunnelling between branches, on forces from r²SCAN+U", "program": "The DFT code, phono3py 4.13 and FourPhonon 1.3, with our own scripts for the force constants", "known_error": "In our test of r²SCAN near 300 K on 44 crystals that are bonded in three dimensions, it lay typically 13% above single crystals' measured values and 50% above polycrystals', and one in ten was off by a factor of 2. None of those was a metal or a magnet, or held hydrogen."}, "notes": ["The crystal is taken as perfectly ordered, and any mixing of its elements on one kind of site, as in a solid solution, would usually lower the conductivity, and greatly if their masses differ widely.", "The conductivity is a mean over directions, for the perfect lattice as it is at 0 K, whether or not that survives to this temperature.", "The force constants were fitted to the forces in 44 randomly displaced supercells, with Born charges found by perturbation theory with PBEsol+U, on the crystal as relaxed in that, with a U of 3.32 eV on Co.", "The forces are those of the antiferromagnetic state that was calculated, at 0 K. Heat that the spins carry is left out, and so is their scattering of phonons. That scattering would lower the lattice's part, above all where the spins are disordered. In our test at 300 K, MnF₂, MnO and MnTe, and NiO and Fe₂O₃ with a U, came out at 0.7 to 1.4 times their measured conductivities, but Cr₂O₃ at 3.4 times.", "The strongest bonds set the cubic forces' share, which says little of a loosely held atom.", "The carriers' medians are weighted by the heat that each mode carries, and that of the free path needn't be the product of the other two. These medians follow whichever modes still carry the heat, so more scattering can raise them.", "Branches are counted from the lowest at each wavevector.", "The phonons' mesh has 810 wavevectors, and a listed mode's share of the heat is that of all its equivalent wavevectors together. The modes nearest Γ also stand for the longer waves that the mesh misses, so their shares, and those of the lowest frequencies, depend on the mesh.", "Tunnelling between branches is in the conductivity, and is left out of the shares of the heat and of the medians.", "The heat capacity and the diffusivity too are the vibrations' alone.", "Wavevectors q are in the reciprocal axes of the conventional cell.", "The values leave out spin–orbit coupling.", "The remaining notes are on the crystal's structure and ground state.", "In our tests on oxides, the gap in r²SCAN with a U missed measured ones by 0.5 eV on average, and was about as often too wide as too narrow.", "r²SCAN+U can choose the wrong magnetic order, or give one to a crystal that really has none."], "values": {"conductivity_W_per_m_K": 5.2, "conductivity_by_axis_W_per_m_K": {"a": 4.3, "b": 4.3, "c": 6.8}, "isotopically_pure_conductivity_W_per_m_K": 5.2, "conductivity_in_100_nm_grains_W_per_m_K": 3.8, "conductivity_by_axis_within_one_100_nm_grain_W_per_m_K": {"a": 3.1, "b": 3.1, "c": 5.1}, "frequency_below_which_heat_is_carried_in_100_nm_grains_cm-1": {"50%": 99, "90%": 296}, "percent_of_heat_by_the_lowest_three_branches_in_100_nm_grains": 53, "lattice_thermal_diffusivity_mm2_per_s": 2.0, "isochoric_heat_capacity_MJ_per_m3_K": 2.56, "heat_carriers": {"median_free_path_nm": 23, "median_speed_km_per_s": 3.2, "median_lifetime_ps": 6.5, "percent_of_heat_capacity_that_carries_half_the_heat": 0.91}, "frequency_below_which_heat_is_carried_cm-1": {"50%": 74, "90%": 260}, "percent_of_heat_by_frequency_cm-1": {"0 to 50": 30, "50 to 100": 34, "100 to 150": 8, "150 to 200": 12, "200 to 250": 6, "250 to 300": 4, "300 to 350": 2, "over 350": 5}, "percent_of_heat_by_branch": {"1": 15, "2": 27, "3": 24, "4": 1, "5": 1, "6": 2, "7 to 30": 29}, "modes_that_carry_the_most_heat": [{"branch": 3, "at": "q = (1/9, 0, 1/5)", "equivalent_wavevectors": 8, "frequency_cm-1": 67, "speed_km_per_s": 5.8, "lifetime_ps": 17, "percent_of_heat": 6.1}, {"branch": 2, "at": "q = (1/9, 0, 0)", "equivalent_wavevectors": 4, "frequency_cm-1": 24, "speed_km_per_s": 3.7, "lifetime_ps": 74, "percent_of_heat": 5.2}, {"branch": 3, "at": "q = (1/9, 0, 0)", "equivalent_wavevectors": 4, "frequency_cm-1": 36, "speed_km_per_s": 5.6, "lifetime_ps": 26, "percent_of_heat": 4.0}, {"branch": 3, "at": "q = (0, 0, 1/5)", "equivalent_wavevectors": 2, "frequency_cm-1": 55, "speed_km_per_s": 6.0, "lifetime_ps": 22, "percent_of_heat": 2.9}, {"branch": 1, "at": "q = (1/9, 1/9, 0)", "equivalent_wavevectors": 4, "frequency_cm-1": 33, "speed_km_per_s": 3.6, "lifetime_ps": 47, "percent_of_heat": 2.8}, {"branch": 2, "at": "q = (1/9, 1/9, 1/5)", "equivalent_wavevectors": 8, "frequency_cm-1": 46, "speed_km_per_s": 3.5, "lifetime_ps": 22, "percent_of_heat": 2.5}, {"branch": 3, "at": "q = (1/9, 1/9, 1/5)", "equivalent_wavevectors": 8, "frequency_cm-1": 75, "speed_km_per_s": 5.4, "lifetime_ps": 8.7, "percent_of_heat": 2.4}, {"branch": 2, "at": "q = (1/9, 1/9, 0)", "equivalent_wavevectors": 4, "frequency_cm-1": 34, "speed_km_per_s": 3.6, "lifetime_ps": 40, "percent_of_heat": 2.3}], "heat_capacity_weighted_anharmonic_linewidth_percent_of_frequency": 2.2, "cubic_forces_at_classical_thermal_displacements_percent_of_harmonic": 16, "four_phonon_percent_of_heat_carrying_phonons_scattering": 10, "tunnelling_percent_of_conductivity": 7}, "structure": {"cell": {"a": 5.831, "c": 7.86}, "sites": [["Ba", "4d", 0, 0.5, 0.25], ["Co", "2a", 0, 0, 0], ["Sb", "2b", 0, 0, 0.5], ["O", "4e", 0, 0, 0.2395], ["O", "8h", 0.2599, 0.2599, 0]], "relaxed_in": "r²SCAN+U (U = 2.3 eV on Co)", "starting_structure": "a calculated one from the Alexandria database"}, "ground_state": {"method": "r²SCAN+U", "program": "dft", "energy_above_hull_meV_per_atom": 10, "magnetic_order": "antiferromagnetic", "kind_of_order_is_decided_in_this_method": false}, "notes_on_the_results": {"notes": ["The conductivity would be 11% higher without four-phonon scattering, and 1% higher in the relaxation-time approximation.", "Our own correction for the longest sound waves, which phono3py's mesh samples poorly, gives 13% of the conductivity.", "The grains' walls are taken to scatter every phonon. The conductivity in grains includes 0.36 W/(m K) of tunnelling, which was calculated again with the walls' scattering added to the modes' widths. The values by axis within one grain include tunnelling.", "Tunnelling isn't calculated again for the mean values without four-phonon scattering and with one isotope of each element, but is held at 0.36 W/(m K).", "By the fitted force constants, the lowest optical mode at Γ is 123 cm⁻¹, moving the atoms mostly perpendicular to c, with 95% of its kinetic energy on Ba; and the lowest mode of the waves that double the cell, at q = (1/2, 0, 1/2), is 89 cm⁻¹, moving the atoms mostly perpendicular to c, with 72% of its kinetic energy on Ba and 19% on Sb. A mode can be low because its atoms are heavy, so these shares needn't show which atom is held most loosely.", "A separate calculation of its harmonic spectrum, by frozen waves, found no imaginary mode at its own wavevectors.", "The remaining notes are on the crystal's structure and ground state.", "The crystal lies 10 meV per atom above another structure of this formula, one built by analogy with a form of Ba₂CoIrO₆, in space group C2/m."]}, "run_times": {"this_property": ["Drawing of randomly displaced supercells: 2 s on 4 vCPUs (Intel Xeon).", "r²SCAN+U single point, 48 runs (spin-polarised): from 21 s (60 atoms, 2×2×2 k-mesh) to 1.9 min (100 atoms, 12 k-points) on 16 vCPUs (AMD EPYC), summing to 46 min.", "PBEsol+U single point, 5 runs (20 atoms, spin-polarised): from 11 s (36 k-points, light settings) to 27 s (150 k-points) on 4 vCPUs (AMD EPYC), summing to 76 s.", "PBEsol+U search for the lowest filling of the orbitals, 2 runs (20 atoms, spin-polarised, light settings): 18 s (18 k-points) and 23 s (8 k-points) on 4 vCPUs (AMD EPYC).", "PBEsol+U relaxation (20 atoms, 36 k-points, spin-polarised, 5 steps): 25 s on 4 vCPUs (AMD EPYC).", "PBEsol+U single point with band energies, 2 runs (20 atoms, 150 k-points, spin-polarised): 14 s (bands at 36 k-points) and 15 s (bands at 44 k-points) on 16 vCPUs (AMD EPYC).", "PBEsol+U single point with band energies (20 atoms, 150 k-points, bands at 7 k-points, spin-polarised): 30 s on 4 vCPUs (AMD EPYC).", "PBEsol+U DFPT permittivity and Born charges with their ground state (20 atoms, 96 k-points, further k-points of its own for the field's response, spin-polarised): 63 s on 16 vCPUs (AMD EPYC).", "phono3py and FourPhonon, phonon Boltzmann transport with three-phonon scattering and randomly sampled four-phonon processes, after a fit of force constants to given forces (10 atoms, 810 three-phonon q-points): 2.8 min on 16 vCPUs (AMD EPYC).", "Together these used 14 vCPU-hours."]}}